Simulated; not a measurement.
{"formula": "BaCaPBr", "space_group": "R3m", "property": "orbital make-up of the electronic states", "method": {"name": "r²SCAN+rVV10, with Löwdin's projections of the states", "program": "our DFT code", "known_error": "In our tests on 61 crystals, our DFT code and VASP agreed within 0.05 eV on a centre and 1 point on a share nine times in ten, but another choice of orbitals often changes a share by 10 to 60% of itself, and typically moves a centre by 0.1 eV, or by 0.3 for an early metal's d and 0.7 for a metal's p."}, "notes": ["Our DFT code projects the states on free atoms' orbitals, made orthogonal by Löwdin's method, and our own script averages over energy, so counts and shares are approximate.", "A shell's centre is the mean energy of the middle 80% of its filled states, over all its element's atoms, and its marks are the means around their 10% and 90% points. Its count includes its share of the bonds, so a formally empty shell has one too.", "Energies are from the valence-band top, and states are counted down to −17 eV. A shell may have gaps between its marks, so its centre is a mean and needn't be a level. Weight in a distant band can pull a mark far out, and the centre too.", "The shares of the highest filled and the lowest empty state are means over any states that are degenerate with them. Those within 0.3 eV can differ, since a flatter band nearby can outweigh that state.", "The rest of the states lies in shells that aren't named, such as most elements' outer s, or in no orbital, as between the atoms. Most metals' empty p shells aren't projected on, so their neighbours' counts and shares take in part of that weight.", "The empty d shells of Ba and Ca are projected on for the shares, and not for the counts.", "The d shells of Ba and Ca are wide enough to take in part of the neighbours' states, so their weight in the filled states can be too high.", "These states are calculated without spin–orbit coupling, which would split Ba 5p and Br 4p.", "The remaining notes are on the crystal's structure and ground state.", "The gap in r²SCAN+rVV10 is typically 20 to 30% too narrow, by our tests."], "structure": {"cell": {"a": 4.43, "c": 22.268}, "sites": [["Ba", "3a", 0, 0, 0], ["Ca", "3a", 0, 0, 0.4731], ["P", "3a", 0, 0, 0.7461], ["Br", "3a", 0, 0, 0.229]], "relaxed_in": "r²SCAN+rVV10", "starting_structure": "a calculated one from the Alexandria database"}, "values": {"filled_shells": {"Ba 5p": {"electrons_per_atom": 6.0, "centre_eV": -12.67, "lower_mark_eV": -12.9, "upper_mark_eV": -12.1}, "P 3p": {"electrons_per_atom": 5.0, "centre_eV": -0.47, "lower_mark_eV": -1.1, "upper_mark_eV": -0.1}, "Br 4p": {"electrons_per_atom": 5.8, "centre_eV": -4.13, "lower_mark_eV": -4.6, "upper_mark_eV": -3.8}}, "shares_within_0.3_eV_of_the_valence_band_top_percent": {"P 3p": 72, "Ba 5d": 13, "Ca 3d": 11, "Br 4p": 1, "the rest": 3}, "shares_within_0.3_eV_of_the_conduction_band_bottom_percent": {"Ba 5d": 60, "Ca 3d": 32, "P 3p": 3, "Br 4p": 1, "the rest": 5}, "shares_of_the_highest_filled_state_percent": {"P 3p": 70, "Ba 5d": 13, "Ca 3d": 13, "Br 4p": 3, "the rest": 1}, "shares_of_the_lowest_empty_state_percent": {"Ba 5d": 61, "Ca 3d": 33, "P 3p": 2, "the rest": 4}}, "ground_state": {"method": "r²SCAN+rVV10", "program": "our DFT code", "energy_above_hull_meV_per_atom": 31, "magnetic_order": "none"}, "notes_on_the_results": {"notes": ["The highest energy at which Ba 5p holds most of the states is −12.42 eV, and the next band begins 4.30 eV above that."]}, "run_times": {"this_property": ["Our DFT code, r²SCAN+rVV10 single point with density of states, 2 runs (4 atoms, 7×7×7 k-mesh, 15×15×15 k-mesh for the density of states): 8 to 9 s each on 16 vCPUs (AMD EPYC).", "Of these, the runs added for the analysis of the shells (methods run: r²SCAN+rVV10) used 2.4 vCPU-minutes.", "Of these, the runs added for the analysis of the band edges (methods run: r²SCAN+rVV10) used 2.1 vCPU-minutes.", "A calculation may also rest on runs that weren't added for it."]}}